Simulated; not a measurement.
{"formula": "AgMnO3", "space_group": "P-1", "property": "orbital make-up of the electronic states", "method": {"name": "r²SCAN+U (U = 1.7 eV on Mn), with Löwdin's projections of the states", "program": "our DFT code", "known_error": "In our tests on eleven compounds of Cr to Ni, VASP's U, which acts on other orbitals than our DFT code's, gave the d states 1 to 9 points more of the valence edge, in one made the lowest empty state another band's, and moved the d states' centre up by up to 0.4 eV and the anion's p down by up to 0.6 in the five where those were compared, while another choice of orbitals often changes a share by 10 to 60% of itself."}, "notes": ["Our DFT code projects the states on free atoms' orbitals, made orthogonal by Löwdin's method, and our own script averages over energy, so counts and shares are approximate.", "A shell's centre is the mean energy of the middle 80% of its filled states, over all its element's atoms, and its marks are the means around their 10% and 90% points. Its count includes its share of the bonds, so a formally empty shell has one too.", "What a shell has below the lowest energy that is counted, as in the 2s bands of N, O and F, is left out, so its count can be short.", "Energies are from the Fermi level, and states are counted down to −12 eV. A shell may have gaps between its marks, so its centre is a mean and needn't be a level. Weight in a distant band can pull a mark far out, and the centre too.", "The U lowers the filled states of the shell that it acts on and raises the empty ones, so these figures depend on its size.", "Densities of states are of both spins, and are converged to about 5%, except beside narrow peaks and in dips. Those at the Fermi level are averaged over about 0.1 eV, so beside a steep edge they take in its tail.", "The rest of the states lies in shells that aren't named, such as most elements' outer s, or in no orbital, as between the atoms. Most metals' empty p shells aren't projected on, so their neighbours' counts and shares take in part of that weight.", "The remaining notes are on the crystal's structure and ground state.", "r²SCAN+U can choose the wrong magnetic order, or give one to a crystal that really has none."], "caution": "The crystal's structure or ground state is in some doubt; see the notes after the results.", "values": {"filled_shells": {"Ag 4d": {"electrons_per_atom": 9.4, "centre_eV": -3.2, "lower_mark_eV": -5.5, "upper_mark_eV": -1.2}, "Mn 3d": {"electrons_per_atom": 4.8, "centre_eV": -4.25, "lower_mark_eV": -6.4, "upper_mark_eV": -1.5}, "O 2p": {"electrons_per_atom": 4.9, "centre_eV": -3.44, "lower_mark_eV": -6.1, "upper_mark_eV": -0.9}}, "states_at_the_fermi_level_per_eV_per_atom": 0.062, "mean_states_per_eV_per_atom_in_ranges_from_the_fermi_level": {"−1.5 to 0 eV": 0.68, "−0.3 to 0 eV": 0.25, "0 to 0.3 eV": 0.1, "0 to 1.5 eV": 0.13}, "shares_at_the_fermi_level_percent": {"O 2p": 53, "Ag 4d": 29, "Mn 3d": 14, "the rest": 4}, "states_at_the_fermi_level_per_eV_per_atom_of_its_element": {"Ag 4d": 0.09, "Mn 3d": 0.042, "O 2p": 0.055}}, "structure": {"cell": {"a": 4.948, "b": 5.055, "c": 5.566, "alpha": 68.43, "beta": 87.64, "gamma": 61.58}, "sites": [["Ag", "2i", 0.1511, 0.2227, 0.4394], ["Mn", "2i", 0.3398, 0.8199, 0.0158], ["O", "2i", 0.0392, 0.0099, 0.215], ["O", "2i", 0.3207, 0.2258, 0.8038], ["O", "2i", 0.4287, 0.3858, 0.2054]], "relaxed_in": "r²SCAN+U (U = 1.7 eV on Mn)", "starting_structure": "a calculated one from the Open Quantum Materials Database"}, "ground_state": {"method": "r²SCAN+U", "program": "our DFT code", "energy_above_hull_meV_per_atom": 45, "magnetic_order": "ferrimagnetic"}, "notes_on_the_results": {"notes": ["Within 1.5 eV of the Fermi level the density of states, per eV and atom and averaged over about 0.1 eV, is highest (1.03) at −1.20 eV. Within 1.5 eV of the Fermi level it is lowest (0.000) at +1.45 eV.", "The remaining notes are on the crystal's structure and ground state.", "The crystal's relaxation began in space group R-3 with 10 atoms in the primitive cell, and didn't keep that symmetry.", "The electrons with a U may settle in several states, and this is the lowest that a search found in this cell.", "The crystal comes out as a metal with its U, which suits insulators: a U favours moments, and an order of charges or orbitals that would open a gap can be missed."]}, "run_times": {"this_property": ["Our DFT code, r²SCAN+U single point with density of states (40 atoms, 120 k-points, 756-point k-mesh for the density of states, spin-polarised): 41 min on 16 vCPUs (Intel Xeon)."]}}